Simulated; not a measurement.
{"step": "CHC(O)CO* → CHCO* + CO*", "face": "Ir(100)", "about": "Part of a network of reactions for the thermal atomic layer deposition of Ir on itself. The slab was cut from the crystal at rev-vdW-DF2's lattice (a = 3.859 Å), and is 7.7 Å thick, with its lowest 60% of atoms held. In rev-vdW-DF2 its surface energy is 22% above that of the lowest face that was tried, (111). In rev-vdW-DF2's tests of this slab with Cl, CO and an adatom, a finer k-mesh than the energies' moved an energy of adsorption by up to 0.009 eV (0.5%), a wider cell (where the site was the same) by 0.02 eV (0.9%), and more held layers by 0.06 eV (3.3%), where the percentages are of those energies' mean size. This face is as it was cut. A real clean Ir(100) takes on a denser, nearly hexagonal top layer, which many adsorbates undo, and which wasn't calculated.", "method": "Plane-wave PAW DFT in our DFT code. rev-vdW-DF2 made the structures and vibrations, from starts that learned potentials proposed, and r²SCAN+rVV10, optB88-vdW and RPBE are single points on those structures. optB88-vdW is close kin to rev-vdW-DF2, so their agreement shows little, and RPBE has no dispersion, so it binds large fragments too weakly. A star marks what is adsorbed. Each fragment is alone in its cell on a clean face, where a film that grows is crowded and rough. Energies are electronic, with no zero-point energy unless they say so. The slab is Ir80, with its lowest 48 atoms held, in a cell of 1.19 nm² by 25 Å, with a dipole correction. Its k-mesh is 2×2 shifted for structures and 3×3 shifted for energies, which are extrapolated from a Gaussian smearing of 0.2 eV. Each energy had a search for lower electronic states. rev-vdW-DF2's also tested for a magnet, and the other methods have spin only where it found one. Wavenumbers are with the slab held still, so by the reduced mass the stretch of a bond to one of its atoms is too low, by up to about half where that atom is much the lighter. Reactants and products are each at their lowest found, and apart, from runs that aren't among those timed here. Atoms count as bonded within 1.22 times the sum of their covalent radii plus 0.1 Å, and hollows of different stacking aren't told apart.", "search": "The learned potential PET-MAD began 18 scans and 40 guesses with the bonds half made, and refined the lowest, which it also tried at 24 other places. Another learned potential climbed from 32 copies of the lowest tops. DFT tried 2 of the lowest paths, and a lower one may exist. Moves between sites and conformers are taken to be faster than the step. One calculator jumped between all these structures, which is the likely cause of any warning on its trajectory's energy.", "known_errors": ["Against 15 barriers of small molecules on Ru, Rh, Ir and NiAl, derived from measurements (three are those of functionals that match molecular beams, one of them RPBE), the mean absolute error was 0.41 eV (46% of the mean size) in rev-vdW-DF2, 0.50 (55%) in r²SCAN+rVV10, 0.35 (39%) in optB88-vdW and 0.16 (18%) in RPBE. On average rev-vdW-DF2 put the 7 from the gas 0.56 eV (77%) too low, the 5 splittings on the surface 0.29 eV (31%) too low and the 3 recombinations 0.28 eV (22%) too high. In rev-vdW-DF2, 29 differences between them of over 0.2 eV (0.87 on average) were 58% off, and 86% had the right sign. So rev-vdW-DF2 missed our pass mark (0.2 eV and 25%, with differences under 50% off and 85% right in sign). RPBE met it. Trends between faces are barely tested. No measured case had a halogen, a precursor or a large ligand, or was on Mo or a silicide.", "A random 162 steps were searched again on PET-MAD alone, about three times as hard and from another seed. In rev-vdW-DF2 its top was over 0.1 eV lower (about 14% of a typical barrier) in 24, and that much higher in 11. Only 10 of the lower ones were converged saddles that lead to the products, and those were at most 0.5 eV lower.", "As a test of the program alone, VASP made r²SCAN+rVV10 single points on the same structures for 1099 steps of smaller fragments without spin. Its barriers differed from our DFT code's by a mean 0.004 eV (0.6% of their mean size), and by at most 0.03."], "outcome": "The top is a saddle that was converged on DFT's forces, with a negative curvature along its mode. DFT relaxations from its two sides gave the structures before and after it. Those could stop at 0.05 eV/Å, so either may be a shelf and no true minimum.", "top_above_the_reactants_eV": {"rev-vdW-DF2": 0.07, "r²SCAN+rVV10": 0.05, "optB88-vdW": 0.09, "RPBE": 0.06, "range": "0.04 eV, of values near zero (0.04 eV without RPBE)"}, "reaction_energy_eV": {"rev-vdW-DF2": -1.41, "r²SCAN+rVV10": -1.48, "optB88-vdW": -1.45, "RPBE": -1.63, "range": "0.22 eV, 15% of their mean size (0.07 eV without RPBE)", "signs": "agree"}, "rates": {"about": "By transition-state theory, at kT/h over the highest in free energy of the top and the two sides, with no tunnelling, diffusion or count of equivalent paths. Where two fragments meet, a constant is per site, and is to be multiplied by both coverages. The adsorbate's atoms vibrate harmonically on a rigid slab, with imaginary modes and those under 50 cm⁻¹ raised to that, which understates the entropy of what is loosely bound.", "°C": [200, 300, 400], "forward": {"rev-vdW-DF2_zero_point_change_to_the_top_eV": -0.03, "rev-vdW-DF2_prefactor_over_the_top_at_300_°C_per_s": "7.8e+12", "log10_rate_constant_per_s": {"rev-vdW-DF2": [12.5, 12.6, 12.7], "r²SCAN+rVV10": [12.7, 12.8, 12.8], "optB88-vdW": [12.3, 12.4, 12.5], "RPBE": [12.6, 12.7, 12.8], "range": [0.4, 0.4, 0.3], "range_without_RPBE": [0.4, 0.4, 0.3]}}, "backward": {"rev-vdW-DF2_zero_point_change_to_the_top_eV": -0.01, "rev-vdW-DF2_prefactor_over_the_top_at_300_°C_per_s": "3.2e+11", "log10_rate_constant_per_s": {"rev-vdW-DF2": [-4.0, -1.3, 0.6], "r²SCAN+rVV10": [-4.6, -1.8, 0.1], "optB88-vdW": [-4.7, -1.9, 0.1], "RPBE": [-6.3, -3.2, -1.0], "range": [2.3, 1.9, 1.6], "range_without_RPBE": [0.7, 0.6, 0.5]}}}, "in_rev-vdW-DF2": {"apart": {"CHC(O)CO*": "C to 2 Ir (×2); O to 1 Ir; C to 1 Ir", "CHCO*": "C to 2 Ir; C to 1 Ir", "CO*": "C to 1 Ir"}, "along_the_path": {"before": {"eV_against_the_top_on_the_structures_mesh": -0.07, "parting_C3–C5_Å": 1.54, "bonded": "C to 2 Ir (×2); O to 1 Ir; C to 1 Ir"}, "top": {"eV_against_the_top_on_the_structures_mesh": 0.0, "parting_C3–C5_Å": 1.72, "bonded": "C to 2 Ir (×2); O to 1 Ir; C to 1 Ir"}, "after": {"eV_against_the_top_on_the_structures_mesh": -1.23, "parting_C3–C5_Å": 3.02, "bonded": "C to 2 Ir (×3); O to 1 Ir"}}, "at_the_top": {"bonds_to_the_slab_Å": {"C1–Ir(s)": [2.08, 2.08], "C3–Ir(s)": [2.26, 2.38], "O4–Ir(s)": [2.08], "C5–Ir(s)": [1.92]}, "own_bonds_Å": {"C1–H2": 1.1, "C1–C3": 1.48, "C3–O4": 1.29, "C3–C5": 1.72, "C5–O6": 1.18}, "bader_charge_e": -0.63, "bader_charges_e": {"C1": -0.24, "H2": 0.09, "C3": 0.6, "O4": -0.96, "C5": 0.92, "O6": -1.04}, "work_function_eV": {"clean": 5.81, "with_it": 5.87}, "d_band_centre_of_the_bonded_atoms_when_clean_eV": -2.02, "largest_move_of_a_slab_atom_Å": 0.19, "wavenumbers_cm-1": "395i 71 138 202 274 335 373 426 460 504 586 617 722 915 1066 1296 1835 2982", "structure_Å": "C1 0.00 0.00 1.56; H2 -0.02 -0.60 2.48; C3 -0.08 1.47 1.73; O4 -1.09 2.15 2.17; C5 1.44 2.21 2.06; O6 1.86 2.36 3.15; Ir(s) -1.35 -0.51 0.05; Ir(s) 1.37 -0.49 0.08; Ir(s) -1.44 2.29 0.12; Ir(s) 1.48 2.31 0.15"}}, "run_times": ["a search for a fragment's poses with the learned potential PET-MAD (86 atoms): 683 s on 16 vCPUs (AMD EPYC).", "a search for a step's saddles with the learned potential PET-MAD (86 atoms): 968 s on 16 vCPUs (AMD EPYC).", "rev-vdW-DF2 search for a saddle and its ends in our DFT code, with the learned potential PET-MAD choosing the steps (86 atoms): 1,118 s on 16 vCPUs (Intel Xeon).", "rev-vdW-DF2 relaxation of a slab in our DFT code (80 atoms): 58 s on 16 vCPUs (Intel Xeon).", "rev-vdW-DF2 single point on a slab in our DFT code, with a search for lower electronic states, 3 runs (80 to 86 atoms): 29 to 842 s each on 16 vCPUs (AMD EPYC, Intel Xeon).", "r²SCAN+rVV10 single point on a slab in our DFT code, with a search for lower electronic states, 2 runs (80 to 86 atoms): 193 to 323 s each on 16 vCPUs (AMD EPYC).", "optB88-vdW single point on a slab in our DFT code, with a search for lower electronic states, 2 runs (80 to 86 atoms): 49 to 103 s each on 16 vCPUs (AMD EPYC).", "RPBE single point on a slab in our DFT code, with a search for lower electronic states, 2 runs (80 to 86 atoms): 56 to 63 s each on 16 vCPUs (AMD EPYC).", "searches for saddles and their ends with a learned potential, and not DFT (86 atoms): 19 s on one shared H100.", "rev-vdW-DF2 force constants of an adsorbate by finite differences in our DFT code (86 atoms): 721 s on 16 vCPUs (AMD EPYC)."]}